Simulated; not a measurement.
{"formula": "HfTa2Ru3", "space_group": "Cmmm", "property": "orbital make-up of the electronic states", "method": {"name": "r²SCAN, with Löwdin's projections of the states", "program": "our DFT code", "known_error": "In our tests on 61 crystals, our DFT code and VASP agreed within 0.05 eV on a centre and 1 point on a share nine times in ten, but another choice of orbitals often changes a share by 10 to 60% of itself, and typically moves a centre by 0.1 eV, or by 0.3 for an early metal's d and 0.7 for a metal's p."}, "notes": ["Our DFT code projects the states on free atoms' orbitals, made orthogonal by Löwdin's method, and our own script averages over energy, so counts and shares are approximate.", "A shell's centre is the mean energy of the middle 80% of its filled states, over all its element's atoms, and its marks are the means around their 10% and 90% points. Its count includes its share of the bonds, so a formally empty shell has one too.", "Energies are from the Fermi level, and states are counted down to −12 eV, or −17 for Hf 5d and Ta 5d. A shell may have gaps between its marks, so its centre is a mean and needn't be a level. Weight in a distant band can pull a mark far out, and the centre too.", "Densities of states are of both spins, and are converged to about 5%, except beside narrow peaks and in dips. Those at the Fermi level are averaged over about 0.1 eV, so beside a steep edge they take in its tail.", "The rest of the states lies in shells that aren't named, such as most elements' outer s, or in no orbital, as between the atoms. Most metals' empty p shells aren't projected on, so their neighbours' counts and shares take in part of that weight.", "These states are calculated without spin–orbit coupling, which would split Hf 5d and Ta 5d.", "The remaining notes are on the crystal's structure and ground state.", "The magnetic orders were compared without spin–orbit coupling, which is strong on Ru, and can change which is lowest."], "caution": "The crystal's structure or ground state is in some doubt; see the notes after the results.", "structure": {"cell": {"a": 4.519, "b": 13.54, "c": 3.156}, "sites": [["Hf", "2a", 0, 0, 0], ["Ta", "4i", 0, 0.3316, 0], ["Ru", "2c", 0.5, 0, 0.5], ["Ru", "4j", 0, 0.1693, 0.5]], "relaxed_in": "r²SCAN", "starting_structure": "a calculated one, made by putting other elements into a structure from the Materials Project or the Crystallography Open Database and relaxing it with the learned potential PET-OMat"}, "values": {"filled_shells": {"Hf 5d": {"electrons_per_atom": 2.9, "centre_eV": -3.61, "lower_mark_eV": -5.6, "upper_mark_eV": -1.5}, "Ta 5d": {"electrons_per_atom": 3.7, "centre_eV": -3.68, "lower_mark_eV": -5.6, "upper_mark_eV": -1.0}, "Ru 4d": {"electrons_per_atom": 7.3, "centre_eV": -3.57, "lower_mark_eV": -5.4, "upper_mark_eV": -1.8}}, "states_at_the_fermi_level_per_eV_per_atom": 0.8, "mean_states_per_eV_per_atom_in_ranges_from_the_fermi_level": {"−1.5 to 0 eV": 0.33, "−0.3 to 0 eV": 0.62, "0 to 0.3 eV": 1.03, "0 to 1.5 eV": 1.35}, "shares_at_the_fermi_level_percent": {"Ru 4d": 45, "Ta 5d": 39, "Hf 5d": 7, "the rest": 8}, "states_at_the_fermi_level_per_eV_per_atom_of_its_element": {"Hf 5d": 0.35, "Ta 5d": 0.94, "Ru 4d": 0.72}}, "ground_state": {"method": "r²SCAN", "program": "our DFT code", "energy_above_hull_meV_per_atom": 70, "magnetic_order": "ferromagnetic"}, "notes_on_the_results": {"notes": ["Within 1.5 eV of the Fermi level the density of states, per eV and atom and averaged over about 0.1 eV, is highest (1.62) at +0.55 eV. Within 1.5 eV of the Fermi level it is lowest (0.21) at −0.90 eV.", "The remaining notes are on the crystal's structure and ground state.", "The crystal's relaxation began in space group Pmma with 12 atoms in the primitive cell, and ended within 0.03 Å of the higher symmetry of space group Cmmm.", "DFT often gives a metal weak moments that the real one lacks, so this one's may not be real."]}, "run_times": {"this_property": ["Our DFT code, r²SCAN single point with density of states (12 atoms, 264 k-points, 1,575-point k-mesh for the density of states, spin-polarised): 98 s on 16 vCPUs (AMD EPYC)."]}}